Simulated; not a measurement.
{"formula": "LaAlSn2", "space_group": "P4/mmm", "property": "orbital make-up of the electronic states", "method": {"name": "r²SCAN, with Löwdin's projections of the states", "program": "our DFT code", "known_error": "In our tests on 61 crystals, our DFT code and VASP agreed within 0.05 eV on a centre and 1 point on a share nine times in ten, but another choice of orbitals often changes a share by 10 to 60% of itself, and typically moves a centre by 0.1 eV, or by 0.3 for an early metal's d and 0.7 for a metal's p."}, "notes": ["Our DFT code projects the states on free atoms' orbitals, made orthogonal by Löwdin's method, and our own script averages over energy, so counts and shares are approximate.", "A shell's centre is the mean energy of the middle 80% of its filled states, over all its element's atoms, and its marks are the means around their 10% and 90% points. Its count includes its share of the bonds, so a formally empty shell has one too.", "Energies are from the Fermi level, and states are counted down to −12 eV, or −17 for La 5d, Al 3p, Sn 5s and Sn 5p. A shell may have gaps between its marks, so its centre is a mean and needn't be a level. Weight in a distant band can pull a mark far out, and the centre too.", "Densities of states are of both spins, and are converged to about 5%, except beside narrow peaks and in dips. Those at the Fermi level are averaged over about 0.1 eV, so beside a steep edge they take in its tail.", "The rest of the states lies in shells that aren't named, such as most elements' outer s, or in no orbital, as between the atoms. Most metals' empty p shells aren't projected on, so their neighbours' counts and shares take in part of that weight.", "The d shell of La is wide enough to take in part of the neighbours' states, so its weight in the filled states and at the Fermi level can be too high.", "The f shell of La is empty in the free atom, so its count is mixed in from other states, and its weight in the filled states and at the Fermi level depends much on the projection.", "These states are calculated without spin–orbit coupling, which would split Sn 5p."], "values": {"filled_shells": {"La 5d": {"electrons_per_atom": 2.5, "centre_eV": -2.66, "lower_mark_eV": -6.8, "upper_mark_eV": -0.6}, "La 4f": {"electrons_per_atom": 0.2, "centre_eV": -1.17, "lower_mark_eV": -4.1, "upper_mark_eV": -0.1}, "Al 3p": {"electrons_per_atom": 1.7, "centre_eV": -2.82, "lower_mark_eV": -8.1, "upper_mark_eV": -0.5}, "Sn 5s": {"electrons_per_atom": 1.4, "centre_eV": -7.04, "lower_mark_eV": -9.1, "upper_mark_eV": -2.7}, "Sn 5p": {"electrons_per_atom": 2.4, "centre_eV": -2.68, "lower_mark_eV": -6.5, "upper_mark_eV": -0.7}}, "states_at_the_fermi_level_per_eV_per_atom": 0.43, "mean_states_per_eV_per_atom_in_ranges_from_the_fermi_level": {"−1.5 to 0 eV": 0.5, "−0.3 to 0 eV": 0.47, "0 to 0.3 eV": 0.35, "0 to 1.5 eV": 0.55}, "shares_at_the_fermi_level_percent": {"Sn 5p": 40, "La 5d": 22, "Al 3p": 13, "La 4f": 8, "Sn 5s": 5, "the rest": 11}, "states_at_the_fermi_level_per_eV_per_atom_of_its_element": {"La 5d": 0.37, "La 4f": 0.14, "Al 3p": 0.23, "Sn 5s": 0.044, "Sn 5p": 0.35}}, "structure": {"cell": {"a": 4.687, "c": 4.7}, "sites": [["La", "1a", 0, 0, 0], ["Al", "1c", 0.5, 0.5, 0], ["Sn", "2e", 0, 0.5, 0.5]], "relaxed_in": "r²SCAN", "starting_structure": "a calculated one from the Alexandria database"}, "ground_state": {"method": "r²SCAN", "program": "our DFT code", "energy_above_hull_meV_per_atom": 77, "magnetic_order": "none"}, "notes_on_the_results": {"notes": ["Within 1.5 eV of the Fermi level the density of states, per eV and atom and averaged over about 0.1 eV, is highest (0.75) at +1.15 eV. Within 1.5 eV of the Fermi level it is lowest (0.33) at −0.80 eV."]}, "run_times": {"this_property": ["Our DFT code, r²SCAN single point with density of states (4 atoms, 8×8×8 k-mesh, 14×14×14 k-mesh for the density of states): 24 s on 4 vCPUs (AMD EPYC)."]}}